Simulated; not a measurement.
{"formula": "Ni2GeSi", "space_group": "P2_1/m", "property": "dilute substitutional solute", "of": {"solute": "Hf"}, "method": {"name": "r²SCAN supercell, relaxed in a fixed cell and corrected for its strain", "program": "dft", "known_error": "In pure non-magnetic metals, plain r²SCAN missed 22 measured heats of solution by 0.13 eV on average and up to 0.5, 32 changes of volume by 0.6 Å³ and up to 3.8, with transition metals' the worst, and 18 bindings with a vacancy by 0.07 eV and up to 0.2, and all three heats at saturation were 0.3 to 0.7 eV too high; no compound was checked."}, "notes": ["One atom of Hf took the place of one of Si or Ge or Ni in a supercell of 64 atoms that repeats every 10.3 Å, and the atoms were relaxed in the fixed cell. Each of four unlike sites was calculated.", "No site between the atoms was calculated. Each relaxation kept its starting symmetry, so a lower form with less would have been missed. Zero-point motion and the entropy of vibrations are left out.", "An element's sites are numbered in the order in which the structure lists them."], "values": {"replaces": "Si", "heat_of_solution_from_its_element_eV": 0.1, "chemical_potential_of_the_replaced_atom_for_that_heat_from_its_element_eV": -0.53, "heat_of_solution_at_saturation_eV": 2.0, "change_of_volume_Å3_per_solute_atom": 8.5}, "structure": {"cell": {"a": 5.214, "b": 3.381, "c": 5.72, "beta": 90.08}, "sites": [["Ni", "2e", 0.001, 0.25, 0.2977], ["Ni", "2e", 0.5109, 0.25, 0.1806], ["Ge", "2e", 0.6874, 0.25, 0.588], ["Si", "2e", 0.1834, 0.25, 0.9211]], "relaxed_in": "r²SCAN", "starting_structure": "an ordered model of a disordered alloy, made by putting other elements into a structure from the Materials Project or the Crystallography Open Database and relaxing it with the learned potential PET-OMat"}, "ground_state": {"method": "r²SCAN", "program": "dft", "energy_above_hull_meV_per_atom": 33, "magnetic_order": "none"}, "notes_on_the_results": {"notes": ["Its heat of solution on Si is 0.10 eV, counted from hcp Hf (space group P6_3/mmc). That is for the growth of the host that favours the solute most, with a chemical potential, counted from the element at 0 K, of −0.53 eV for Si, in equilibrium with solid Ni₂Si from the Materials Project and solid NiGe from the Materials Project. It would be 0.13 eV on Ge, 0.97 eV on Ni2 and 1.25 eV on Ni1, in the growth that favours each. So those differences aren't site preferences. In a growth in which the host is poorest in Si, the Hf prefers the site of Si to that of Ge by 0.04 eV. In a growth in which the host is poorest in Ge, the Hf prefers the site of Ge to that of Si by 0.18 eV. In a growth in which the host is poorest in Ni, the Hf prefers the site of Ge to that of Si by 0.18 eV. At saturation the heat on Si is 2.00 eV, with chemical potentials, counted from the elements at 0 K, of −1.90 eV for Hf and −0.53 eV for Si, in equilibrium with solid Ni₂Si from the Materials Project, solid Hf₃Ni₄Ge₂Si₂ from OQMD and solid NiGe from the Materials Project. That heat depends on how stable solid Hf₃Ni₄Ge₂Si₂ really is, for which only a predicted structure was used. The higher that is, the less dissolves. The host lies 33 meV per atom above its competing phases, which set the chemical potentials. Its own atoms' are on average that much higher, and one element's may be several times that, which would shift the heats.", "Relaxing moves the nearest atoms: 6 Ni by between 0.04 Å inwards and 0.33 Å outwards; 2 Si by 0.07 Å outwards on average. By the cell's stress and the host's bulk modulus, each atom of Hf would swell the crystal by 8.5 Å³, or 67% of a mean atom's volume. For the fixed cell's strain, 0.03 eV has been taken off its energy there. For so large a misfit, larger cells changed the heats by up to 0.2 eV in our tests. No moment was put on the solute."]}, "run_times": {"this_property": ["Choice of a supercell: 3 s on 16 vCPUs (Intel Xeon).", "r²SCAN single point, 11 runs: from 11 s (8 atoms, 1,440 k-points) to 5.1 min (64 atoms, 180 k-points) on 16 vCPUs (AMD EPYC), summing to 28 min.", "r²SCAN relaxation in a fixed cell, 8 runs (64 atoms, 3×3×3 k-mesh): from 75 s (5 steps) to 2.1 min (6 steps) on 16 vCPUs (AMD EPYC), summing to 13 min.", "Together these used 11 vCPU-hours.", "Its runs, timed or not, include those on the perfect crystal, but not any shared ones behind its elements' energies and its competing phases."]}}